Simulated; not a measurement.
{"material": "amorphous SiO₂/largely crystalline HfO₂ with an oxide layer of Rb", "family": "dipole layers between amorphous silica and largely crystalline hafnia", "design": {"dopant": "Rb", "codopant": null, "share": 50}, "added_cations_1e14_per_cm2": {"Rb": 7.26}, "method": "Learned potentials made this structure. NEP89 quenched the two films, and PET-MAD relaxed them, and then, with every mass set to 25 u, melted the middle of the stack at 5000 K, held it at 3200 K for 4.5 ps, cooled it to 1400 K in 9 ps and then to 100 K, and relaxed it. r²SCAN at 500 eV (PAW, Γ point, dipole correction) then relaxed it for up to 12 steps, towards 0.12 eV/Å. Atoms tagged 0 stayed where the potentials put them, and those tagged 2 moved as one body. The undoped stacks' and crystalline oxides' values were calculated beforehand in the DFT code, with the same PAW files. A threshold shift is the vacuum step of a blank, which is the same stack with a layer of HfO₂, less this stack's.", "check_against_measurements": "This method missed its check: for six elements, differences between mean shifts were 0.32 V off, where 0.25 was allowed and predicting no change gives 0.44. That supports a large change's direction, and not its size. The other quantities are unchecked. No measured shift was compared for Rb.", "limits": "There is no silicon channel, gate metal or fixed charge, and the layer was put at the interface by hand. The potentials have no explicit long-range electrostatics. PET-MAD's energies favour large dipoles more than r²SCAN's do, so it probably exaggerates differences between layers. The slab's free faces can set its gap. The melt's height is fixed by an assumed volume for each oxide, which the added thickness mostly repeats.", "note": "This is one small glass. Its step scatters from glass to glass by 0.6 to 1.2 V, depending on the layer, so only the mean of many is a prediction. A state's shares are as the DFT code divides it among the atoms, and another division would give other shares.", "zero_of_the_shifts": "The blank only adds HfO₂ to HfO₂, which should shift nothing, yet its vacuum step lies 0.26 ± 0.05 V from that of the stack with no layer, for an unknown cause. So the zero of these shifts is unsure by about that much, and those from the blank were mostly more negative than the measured ones.", "threshold_shift_of_all_cells_V": {"mean": -2.166, "standard_error": 0.126, "cells": 112, "mean_from_the_stack_with_no_layer": -1.906}, "r2SCAN": {"vacuum_step_hafnia_less_silica_eV": 1.067, "slab_gap_eV": 2.857, "highest_filled_state_shares": {"O": 0.93, "Si": 0.0, "Hf": 0.05, "Rb": 0.02}, "lowest_empty_state_shares": {"O": 0.65, "Si": 0.27, "Hf": 0.0, "Rb": 0.08}, "threshold_shift_V": -2.043, "largest_force_left_eV_per_angstrom": 0.114, "dopants": {"Rb": {"effective_coordination_number": 4.55, "oxygen_bond_angstrom": 2.854, "share_of_its_oxygens_on_Si": 0.56, "share_of_its_oxygens_on_Hf": 0.44}}, "Si_O_Si_bridges": 46, "oxygens_on_one_Si": 4, "O_O_bonds": 0}, "structure_from_the_learned_potentials": {"cell_angstrom": [10.5, 10.5, 30.0], "elements": "O O O O O O Si O Si Si Si O O O O O Si Si Si O O O O O O Si Si Si O O O Si O O O O Si O O O O Si O O O O Si Si O O Si Si O O Si O O O O O Si Si Si Si O O O Si O O O Si O O Hf O O Hf O Hf O O O Hf O Hf O O O O Hf O Hf Hf Hf Hf O O O O O O Hf O O O Hf O Hf O O O O Hf O O Hf Hf O O O Hf O O Hf O Hf O O O Hf Hf O O O Hf Hf O O O O Hf O O Rb Rb Rb Rb O O O O Rb Rb Rb Rb", "tags": "101110011011010001010010011000100001011110010000100011110011111001010101211122122221221112212111211211222111121122221212211221122111221221112221111111111111", "positions_angstrom": [[7.887, 2.69, 10.058], [5.072, 6.774, 6.789], [5.839, 5.574, 9.984], [7.909, 4.358, 12.019], [1.041, 8.13, 12.343], [7.881, 7.636, 6.452], [1.552, 8.604, 6.795], [5.631, 8.119, 10.823], [4.232, 5.292, 10.063], [4.148, 9.952, 6.627], [7.782, 0.045, 12.027], [3.734, 6.422, 11.142], [2.979, 3.093, 6.697], [3.36, 2.356, 12.801], [3.766, 5.393, 8.519], [9.77, 1.144, 8.884], [4.413, 2.364, 6.928], [4.205, 7.945, 11.532], [8.202, 1.289, 9.288], [3.745, 3.857, 10.658], [1.189, 4.68, 8.278], [5.832, 3.13, 6.62], [1.784, 0.178, 12.582], [2.469, 7.542, 7.659], [9.342, 5.638, 5.731], [0.93, 6.51, 12.017], [5.334, 9.526, 13.746], [9.357, 4.074, 6.178], [6.7, 7.83, 8.644], [0.802, 9.751, 7.658], [1.087, 6.41, 10.346], [0.252, 5.694, 9.139], [4.373, 0.968, 6.08], [9.897, 6.681, 8.139], [2.63, 5.498, 6.196], [7.94, 6.777, 10.757], [3.447, 0.871, 9.081], [8.021, 1.693, 12.465], [0.722, 9.929, 10.298], [4.082, 0.077, 13.97], [9.847, 6.087, 12.356], [7.42, 2.819, 6.9], [1.883, 1.278, 8.898], [6.021, 9.188, 15.114], [0.444, 3.66, 6.09], [4.423, 2.023, 8.516], [1.805, 4.212, 6.822], [0.62, 0.262, 8.898], [6.263, 10.205, 12.579], [3.784, 10.035, 8.22], [9.432, 7.019, 6.599], [6.34, 7.835, 7.066], [3.086, 8.98, 11.001], [9.646, 4.86, 10.042], [6.542, 7.059, 10.032], [1.779, 5.619, 12.997], [8.34, 2.939, 5.492], [7.462, 1.465, 7.833], [4.524, 8.166, 13.112], [3.84, 1.089, 10.658], [4.22, 2.483, 11.421], [8.795, 5.518, 11.276], [2.798, 0.999, 13.622], [3.541, 6.37, 7.244], [8.438, 3.956, 7.576], [7.711, 0.146, 10.329], [2.795, 9.296, 5.922], [7.375, 2.88, 11.577], [5.598, 9.187, 6.502], [8.934, 9.7, 12.618], [0.24, 7.899, 6.055], [1.611, 9.425, 11.557], [7.765, 3.074, 22.49], [5.031, 4.862, 16.851], [2.355, 6.454, 20.239], [9.149, 6.536, 18.858], [7.764, 10.076, 22.491], [3.926, 1.321, 22.987], [3.627, 8.332, 20.878], [1.261, 6.57, 24.082], [7.808, 1.323, 24.447], [10.293, 6.572, 22.688], [10.292, 3.072, 22.69], [7.522, 3.107, 20.3], [2.555, 4.82, 24.458], [1.261, 3.07, 24.083], [1.212, 8.216, 20.106], [1.974, 1.404, 14.891], [8.936, 1.309, 20.844], [7.808, 4.822, 24.445], [6.515, 3.069, 24.077], [6.487, 4.876, 20.182], [9.178, 4.821, 22.975], [2.346, 3.089, 20.399], [4.965, 4.739, 18.739], [7.596, 10.07, 20.385], [0.115, 1.32, 24.503], [10.408, 8.371, 16.849], [8.973, 3.067, 18.862], [5.368, 1.319, 24.508], [3.708, 2.976, 18.851], [6.414, 7.014, 18.699], [1.261, 10.069, 24.083], [0.114, 4.821, 24.504], [2.514, 6.574, 22.501], [3.657, 4.772, 20.759], [10.287, 4.778, 19.299], [8.902, 4.829, 20.85], [4.988, 1.296, 19.36], [10.291, 10.07, 22.692], [1.25, 5.939, 18.545], [3.664, 1.328, 20.876], [5.039, 10.07, 22.695], [6.515, 6.569, 24.076], [2.556, 1.324, 24.46], [5.368, 8.319, 24.508], [5.036, 8.348, 19.372], [9.178, 1.321, 22.975], [0.946, 10.301, 18.706], [2.513, 3.075, 22.5], [7.766, 6.574, 22.49], [7.646, 6.646, 20.286], [6.165, 10.102, 18.84], [2.556, 8.322, 24.457], [3.927, 8.32, 22.986], [8.91, 10.226, 18.764], [10.161, 8.5, 18.728], [5.368, 4.82, 24.508], [7.807, 8.322, 24.445], [1.166, 1.312, 20.73], [2.249, 10.015, 20.335], [10.259, 1.37, 19.305], [0.114, 8.319, 24.505], [5.039, 3.07, 22.695], [6.206, 2.8, 18.698], [6.515, 10.069, 24.077], [9.179, 8.32, 22.975], [1.11, 4.77, 20.792], [6.42, 1.328, 20.754], [3.7, 10.064, 18.908], [5.04, 6.569, 22.694], [3.926, 4.82, 22.987], [2.513, 10.076, 22.501], [3.883, 6.64, 18.906], [4.324, 5.192, 13.905], [7.039, 6.879, 16.202], [7.125, 0.853, 16.523], [0.243, 6.292, 15.328], [8.92, 8.398, 20.727], [0.949, 3.032, 18.813], [5.767, 2.781, 11.756], [6.391, 8.376, 20.819], [0.6, 2.825, 11.63], [2.436, 3.531, 16.519], [2.635, 9.446, 16.47], [10.154, 10.267, 14.812]]}, "structure_after_r2SCAN": {"cell_angstrom": [10.5, 10.5, 30.0], "elements": "O O O O O O Si O Si Si Si O O O O O Si Si Si O O O O O O Si Si Si O O O Si O O O O Si O O O O Si O O O O Si Si O O Si Si O O Si O O O O O Si Si Si Si O O O Si O O O Si O O Hf O O Hf O Hf O O O Hf O Hf O O O O Hf O Hf Hf Hf Hf O O O O O O Hf O O O Hf O Hf O O O O Hf O O Hf Hf O O O Hf O O Hf O Hf O O O Hf Hf O O O Hf Hf O O O O Hf O O Rb Rb Rb Rb O O O O Rb Rb Rb Rb", "tags": "101110011011010001010010011000100001011110010000100011110011111001010101211122122221221112212111211211222111121122221212211221122111221221112221111111111111", "positions_angstrom": [[7.888, 2.688, 10.052], [5.072, 6.774, 6.789], [5.843, 5.568, 9.969], [7.948, 4.326, 12.022], [1.06, 8.13, 12.311], [7.881, 7.636, 6.452], [1.552, 8.604, 6.795], [5.651, 8.1, 10.839], [4.236, 5.291, 10.062], [4.148, 9.952, 6.627], [7.648, 0.003, 11.966], [3.732, 6.435, 11.108], [2.979, 3.093, 6.697], [3.35, 2.363, 12.763], [3.766, 5.393, 8.519], [9.77, 1.144, 8.884], [4.413, 2.364, 6.928], [4.19, 7.962, 11.487], [8.202, 1.289, 9.288], [3.755, 3.852, 10.629], [1.189, 4.68, 8.278], [5.832, 3.13, 6.62], [1.802, 0.176, 12.461], [2.469, 7.542, 7.659], [9.342, 5.638, 5.731], [0.936, 6.516, 12.001], [5.244, 9.595, 13.695], [9.357, 4.074, 6.178], [6.7, 7.83, 8.644], [0.802, 9.751, 7.658], [1.078, 6.432, 10.325], [0.252, 5.694, 9.139], [4.373, 0.968, 6.08], [9.897, 6.681, 8.139], [2.63, 5.498, 6.196], [7.951, 6.745, 10.738], [3.447, 0.871, 9.081], [7.991, 1.634, 12.434], [0.685, 9.876, 10.254], [3.988, 0.123, 14.01], [9.864, 6.07, 12.333], [7.42, 2.819, 6.9], [1.883, 1.278, 8.898], [6.026, 9.256, 14.999], [0.444, 3.66, 6.09], [4.423, 2.023, 8.516], [1.805, 4.212, 6.822], [0.62, 0.262, 8.898], [6.089, 10.301, 12.47], [3.784, 10.035, 8.22], [9.432, 7.019, 6.599], [6.34, 7.835, 7.066], [3.075, 8.961, 10.874], [9.658, 4.84, 10.028], [6.551, 7.048, 10.034], [1.798, 5.605, 12.942], [8.34, 2.939, 5.492], [7.462, 1.465, 7.833], [4.42, 8.247, 13.062], [3.878, 1.086, 10.641], [4.226, 2.487, 11.405], [8.811, 5.496, 11.262], [2.726, 1.019, 13.554], [3.541, 6.37, 7.244], [8.438, 3.956, 7.576], [7.642, 0.144, 10.275], [2.795, 9.296, 5.922], [7.377, 2.86, 11.573], [5.598, 9.187, 6.502], [8.712, 9.544, 12.535], [0.24, 7.899, 6.055], [1.62, 9.402, 11.486], [7.62, 3.183, 22.09], [4.916, 4.951, 16.489], [2.198, 6.575, 19.85], [8.954, 6.623, 18.475], [7.619, 10.184, 22.091], [3.781, 1.43, 22.587], [3.499, 8.445, 20.464], [1.115, 6.679, 23.682], [7.663, 1.432, 24.047], [10.147, 6.681, 22.288], [10.146, 3.18, 22.29], [7.388, 3.186, 19.908], [2.41, 4.929, 24.058], [1.116, 3.179, 23.683], [1.066, 8.335, 19.758], [1.759, 1.484, 14.692], [8.789, 1.426, 20.438], [7.663, 4.931, 24.046], [6.37, 3.178, 23.677], [6.342, 4.937, 19.879], [9.033, 4.93, 22.575], [2.224, 3.208, 20.002], [4.87, 4.955, 18.392], [7.442, 10.179, 19.992], [-0.031, 1.429, 24.103], [10.154, 8.41, 16.53], [8.845, 3.172, 18.446], [5.223, 1.428, 24.108], [3.602, 3.108, 18.489], [6.158, 6.944, 18.353], [1.116, 10.178, 23.683], [-0.031, 4.93, 24.104], [2.369, 6.682, 22.101], [3.523, 4.925, 20.335], [10.141, 4.872, 18.924], [8.762, 4.922, 20.453], [4.848, 1.415, 18.966], [10.146, 10.179, 22.292], [1.065, 6.077, 18.148], [3.516, 1.429, 20.468], [4.894, 10.179, 22.295], [6.37, 6.678, 23.676], [2.41, 1.432, 24.06], [5.222, 8.428, 24.108], [4.881, 8.45, 18.965], [9.033, 1.43, 22.575], [0.795, 10.386, 18.321], [2.368, 3.184, 22.1], [7.62, 6.683, 22.09], [7.481, 6.704, 19.922], [6.023, 10.195, 18.444], [2.411, 8.431, 24.057], [3.782, 8.429, 22.586], [8.764, 10.341, 18.382], [9.995, 8.608, 18.433], [5.223, 4.929, 24.108], [7.662, 8.43, 24.045], [1.028, 1.43, 20.33], [2.121, 10.142, 19.949], [10.132, 1.481, 18.921], [-0.032, 8.428, 24.105], [4.894, 3.179, 22.295], [6.097, 2.899, 18.305], [6.37, 10.178, 23.677], [9.034, 8.429, 22.575], [0.976, 4.888, 20.393], [6.264, 1.422, 20.362], [3.553, 10.181, 18.502], [4.894, 6.678, 22.294], [3.781, 4.929, 22.587], [2.368, 10.185, 22.101], [3.658, 6.799, 18.447], [4.442, 5.318, 13.896], [7.286, 7.085, 15.999], [7.101, 1.062, 16.285], [0.273, 6.204, 15.427], [8.778, 8.501, 20.314], [0.826, 3.148, 18.418], [5.77, 2.811, 11.749], [6.264, 8.458, 20.375], [0.57, 3.029, 12.129], [2.402, 3.61, 16.214], [2.435, 9.292, 16.241], [9.98, 10.287, 14.666]]}, "run_times": ["melt and quench of 2 cells with the learned potential PET-MAD, 64 runs (156 atoms): 2,021 to 5,232 s each on 4 vCPUs (AMD EPYC, Intel Xeon).", "r²SCAN relaxation, 121 runs (156 atoms): 140 to 1,164 s each on 16 vCPUs (AMD EPYC, Intel Xeon).", "HSE06 single point, 4 runs (156 atoms): 389 to 1,005 s each on 16 vCPUs (AMD EPYC, Intel Xeon)."]}